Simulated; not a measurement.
{"molecule": "AlCl3(SMe2)", "what": "The cross section and rate for the ionisation of trichloro(dimethyl sulfide)aluminium by electrons, with its polarisability, in the gas", "formula": "C2H6AlCl3S", "ligands": {"SMe2": "dimethyl sulfide"}, "about": "Each species is calculated as one molecule in vacuum, in its lowest form found. Molecules are chosen to fill series, and some have never been made.", "series": ["The ions of MCl3(SMe2), in the gas", "The ions of Al(SMe2)X3, in the gas", "The ions of AlCl3L (L neutral), in the gas"], "method": {"structure": "The lowest form found of the neutral, a singlet, from starts that the learned potential OrbMol-v2 proposed. It was relaxed in ωB97X-D3(BJ), in PySCF.", "cross_section": "The binary-encounter-Bethe (BEB) model of Kim and Rudd (Phys. Rev. A 50, 3954), a formula with no fitted constant, on the binding and kinetic energies of Hartree–Fock orbitals from PySCF 2.15.1. Those are in def2-TZVP. The level with the largest share (95%) of the orbital that ωB97X-D3(BJ)'s ion lacks is moved to ωB97M-V's vertical ionisation energy, as is any that lies above that, and the others keep Hartree–Fock's energies, which are often too deep. The rates depend strongly on those levels, so they're rougher than the peak. It's the total over all the ions that a collision gives, but leaves out excitation followed by autoionisation. Orbitals of like energies are listed together. Atoms beyond Ne have that basis uncontracted, and SBKJC core potentials, after Huo and Kim (Chem. Phys. Lett. 319, 576). Ionisation from those cores is left out.", "on_G₀W₀'s_levels": "The same sum, on ωB97X-D3(BJ)'s orbitals in that basis, with their binding energies from PySCF's G₀W₀ (density-fitted, by analytic continuation), and with no level moved. Each estimates a band of the photoelectron spectrum, without spin–orbit coupling, though beyond about 20 eV a real band often breaks up into satellites. Levels that DFT puts deeper than 40 eV only keep DFT's energies, and are marked so. A level's make-up is Löwdin's, in the free atoms' orbitals.", "dipole_and_polarisability": "ωB97M-V without its VV10 term, in PySCF, with all electrons in x2c-TZVPPall and diffuse functions. The polarisability is the electronic part alone, from the dipole in small static fields."}, "checks_against_measurements": ["On 13 measured peak cross sections of main-group molecules (etchants, CO2 and halides of Si, Ga, Ge and Sn), BEB on Hartree–Fock's levels is off by a mean of 1.54 Å² (20.6%), and it misses the limits that were set beforehand (20% in values, 50% in their differences, and 85% of those with the right sign). Its mean signed error is -9.8%, and its largest is 3.71 Å². Its differences between related molecules are 38% off, and 10 of the 11 that are clearly not zero have the right sign. On those 13, BEB on G₀W₀'s levels is off by 22.7%, and misses the limits too. On 7 more (alcohols, oxides of nitrogen and C2H2), which are too few to judge, the two are off by 12.5% and 20.6%, or 16.1% and 19.5% with a rough value for SiMe4.", "The rates, and the cross sections away from the peak, aren't checked.", "On 240 measured photoelectron bands up to 20 eV, of 50 small closed-shell molecules with no metal (matched in order), G₀W₀ is off by a mean of 0.24 eV (1.6%) and at most 1.0 eV, which passes the limit of 3% that was set beforehand. On 58 measured first bands of closed shells, many with heavy atoms, G₀W₀ is off by a mean of 0.15 eV (1.3%) and at most 0.5 eV, which passes the limit of 3% that was set beforehand. Radicals' aren't checked.", "On 16 measured polarisabilities (of hydrides, halides, three metallocenes and OsO4), ωB97M-V is off by a mean of 0.31 Å³ (3.6%), which passes the limit of 6% that was set beforehand, as do its trends. It had no case like this one, so this counts as unchecked."], "vertical_ionisation_energy_eV": {"ωB97M-V": 10.66, "PBE0-D3(BJ)": 10.24, "r²SCAN-D4": 9.92, "B2GP-PLYP-D3(BJ)": 10.67, "CCSD(T)": 10.85}, "Hartree–Fock_orbitals_[binding_eV,kinetic_eV,electrons]": [[11.6, 23.3, 2, "moved to the ionisation energy"], [11.8, 24.1, 2], [12.2, 23.2, 4], [12.6, 22.7, 6], [13.8, 22.2, 4], [14.3, 22.3, 2], [15.1, 29.0, 2], [15.9, 19.8, 2], [16.7, 27.1, 2], [17.1, 25.9, 2], [17.8, 23.9, 2], [18.2, 21.6, 2], [23.7, 25.7, 2], [27.3, 34.0, 2], [29.0, 14.4, 6], [30.9, 20.5, 2], [307.4, 435.9, 4]], "BEB_cross_section_Å²": {"12 eV": 0.204, "15 eV": 2.35, "20 eV": 7.17, "30 eV": 13.9, "50 eV": 19.3, "70 eV": 20.3, "100 eV": 19.5, "200 eV": 15.1, "500 eV": 8.63, "1000 eV": 5.17}, "its_peak": {"eV": 70, "Å²": 20.3}, "BEB_rate_coefficient_for_Maxwellian_electrons_m³_per_s": {"kT = 2 eV": {"value": 3.2e-16, "with_the_methods'_highest_and_lowest_ionisation_energies": [3.1e-16, 3.7e-16]}, "kT = 3 eV": {"value": 3.2e-15, "with_the_methods'_highest_and_lowest_ionisation_energies": [3.2e-15, 3.5e-15]}, "kT = 5 eV": {"value": 2.4e-14, "with_the_methods'_highest_and_lowest_ionisation_energies": [2.4e-14, 2.6e-14]}, "kT = 10 eV": {"value": 1.4e-13, "with_the_methods'_highest_and_lowest_ionisation_energies": [1.4e-13, 1.4e-13]}}, "on_G₀W₀'s_levels": {"G₀W₀_levels_[binding_eV,kinetic_eV,electrons,make-up]": [[11.0, 23.7, 2, "51% S 3p, 39% Cl 3p"], [11.1, 24.4, 2, "99% Cl 3p"], [11.5, 23.4, 4, "96% Cl 3p"], [11.8, 22.7, 4, "98% Cl 3p"], [12.1, 23.1, 2, "50% Cl 3p, 27% S 3p"], [13.0, 22.3, 4, "82% Cl 3p"], [13.5, 22.9, 2, "34% Cl 3p, 28% S 3p"], [14.3, 29.8, 2, "55% C 2p, 23% H 1s"], [15.0, 20.0, 2, "54% Cl 3p"], [15.7, 27.5, 2, "60% C 2p, 35% H 1s"], [16.1, 26.2, 2, "54% C 2p, 23% H 1s"], [16.6, 23.9, 2, "56% C 2p, 27% H 1s"], [16.9, 21.3, 2, "45% C 2p, 20% H 1s"], [21.2, 27.0, 2, "27% S 3s, 26% H 1s"], [24.2, 34.8, 2, "52% C 2s, 34% H 1s"], [24.5, 14.4, 6, "84% Cl 3s"], [26.6, 20.2, 2, "39% S 3s, 28% C 2s"], [281.4, 435.5, 4, "99% C 1s", "DFT's"]], "BEB_cross_section_Å²": {"12 eV": 0.356, "15 eV": 3.17, "20 eV": 8.67, "30 eV": 16.2, "50 eV": 21.8, "70 eV": 22.6, "100 eV": 21.5, "200 eV": 16.5, "500 eV": 9.36, "1000 eV": 5.59}, "its_peak": {"eV": 68, "Å²": 22.6}, "BEB_rate_coefficient_for_Maxwellian_electrons_m³_per_s": {"kT = 2 eV": 4.2e-16, "kT = 3 eV": 4.1e-15, "kT = 5 eV": 3e-14, "kT = 10 eV": 1.6e-13}, "agreement": "Its first level, at 11.02 eV, is 3% above ωB97M-V's vertical ionisation energy without its spin–orbit shift. Its peak is 11% above that on Hartree–Fock's levels, and its rate at kT = 3 eV is 28% above theirs."}, "in_ωB97M-V": {"dipole_moment_D": 6.16, "mean_polarisability_Å³": 16.4}, "atoms_in_ωB97X-D3(BJ)_Å": "Al 0.000 0.000 0.000; Cl 0.805 1.791 -0.786; Cl -1.947 -0.462 -0.653; Cl 0.522 -0.411 1.997; C 1.050 -1.145 -2.839; S 1.250 -1.659 -1.130; C 2.930 -1.134 -0.778; H 1.292 -0.079 -2.943; H -0.004 -1.311 -3.097; H 1.693 -1.762 -3.480; H 3.631 -1.749 -1.358; H 3.093 -1.294 0.296; H 3.050 -0.068 -1.014", "run_times": ["ωB97X-D3(BJ) relaxations of a neutral species, with its vibrations, and its single points in four functionals and with spin–orbit coupling, and its ions at that structure, its Hartree–Fock orbitals and its dipole in small fields, in PySCF (13 atoms): 944 s on 8 vCPUs (AMD EPYC).", "ωB97X-D3(BJ) single points of a neutral and its cation, with the neutral's Hartree–Fock orbitals and G0W0 levels, in PySCF (13 atoms): 164 s on 8 vCPUs (AMD EPYC)."]}